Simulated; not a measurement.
{"formula": "C6H13N3O2S", "space_group": "P-1", "property": "refractive index and optical absorption", "method": {"name": "r²SCAN+rVV10 by independent particles, moved to HSE06's gap, without excitons, local fields, phonons or spin–orbit coupling", "program": "dft", "known_error": "In our tests on three crystals of molecules or rare-gas atoms the refractive index was 6 to 9% too high, partly because their relaxed cells are denser than the measured ones."}, "notes": ["Local fields, which are strong in a molecule or a molecular ion, would lower the index most along its bonds, and can halve the birefringence, though they hardly changed a carbonate's.", "The onsets rest on HSE06's gap, which is too narrow in such crystals, and leave out excitons, which lower a real edge and so take back much of that error, or reverse it. In our two tests, that gap lay 0.3 and 0.4 eV above the measured edge of absorption.", "Coordinates of k are in the reciprocal axes of the conventional cell.", "The remaining notes are on the crystal's structure and ground state.", "In a crystal of molecules, the gap in r²SCAN+rVV10 was typically 35 to 45% narrower than by G₀W₀ in our tests."], "structure": {"cell": {"a": 5.836, "b": 7.071, "c": 11.113, "alpha": 75.51, "beta": 84.07, "gamma": 80.17}, "sites": [["C", "2i", 0.0064, 0.2469, 0.3586], ["C", "2i", 0.2684, 0.349, 0.0101], ["C", "2i", 0.2773, 0.7771, 0.2267], ["C", "2i", 0.3017, 0.3158, 0.5083], ["C", "2i", 0.3279, 0.8258, 0.0248], ["C", "2i", 0.4803, 0.3285, 0.802], ["H", "2i", -0.0062, 0.5982, 0.6899], ["H", "2i", 0.0281, 0.8406, 0.7036], ["H", "2i", 0.1205, 0.7676, 0.5616], ["H", "2i", 0.1187, 0.982, 0.8902], ["H", "2i", 0.1308, 0.2633, 0.007], ["H", "2i", 0.1643, 0.29, 0.5825], ["H", "2i", 0.2063, 0.5055, 0.9729], ["H", "2i", 0.2728, 0.4676, 0.4521], ["H", "2i", 0.309, 0.3271, 0.1067], ["H", "2i", 0.345, 0.2644, 0.7714], ["H", "2i", 0.3908, 0.8675, 0.8342], ["H", "2i", 0.4731, 0.279, 0.5464], ["H", "2i", 0.4632, 0.487, 0.7578], ["O", "2i", 0.1899, 0.7785, 0.3324], ["O", "2i", 0.4607, 0.1999, 0.3025], ["N", "2i", 0.1744, 0.8653, 0.1187], ["N", "2i", 0.2783, 0.8942, 0.9068], ["N", "2i", 0.4735, 0.2903, 0.9361], ["S", "2i", 0.2906, 0.1473, 0.4137]], "relaxed_in": "r²SCAN+rVV10", "starting_structure": "a measured one from the Crystallography Open Database"}, "values": {"refractive_index_at_long_wavelengths": 1.66, "electronic_permittivity": 2.76, "refractive_index_at_589_nm": 1.69, "refractive_index_at_589_nm_by_polarisation": {"at 20° from b": 1.55, "at 30° from a": 1.71, "nearly perpendicular to the ab plane": 1.78}, "birefringence_at_long_wavelengths": 0.211, "birefringence_at_589_nm": 0.229, "abbe_number": 41, "onset_of_direct_absorption_at_1_per_μm_eV": 5.52, "onset_above_band_gap_eV": 0.06, "onset_of_direct_absorption_at_10_per_μm_eV": 5.66, "direct_absorption_at_589_nm_per_μm": 0, "efficiency_of_an_ideal_solar_cell_0.5_μm_thick_by_direct_absorption_percent": 0.0}, "ground_state": {"method": "r²SCAN+rVV10", "program": "dft", "energy_above_hull_meV_per_atom": 168, "magnetic_order": "none"}, "notes_on_the_results": {"notes": ["Every transition is moved up by 1.06 eV, which makes the least direct gap 5.52 eV, as in HSE06. The band gap in HSE06 is 5.46 eV, and without phonons nothing is absorbed between the two.", "The transition across r²SCAN+rVV10's least direct gap, at the zone-boundary point k = (0, 0, 0.5), is weak: its Kane energy 2|p|²/m is 0.22 eV, as a mean over polarisations. That is summed over the 2 transitions within about 0.03 eV of the lowest. The first transition at that point whose mean Kane energy is 1 eV or more lies 1.07 eV higher.", "Some polarisation reaches 1 per μm at 5.52 eV, and at 5.62 eV all of them do, a spread of 0.10 eV. The first polarisation lies at 40° from b and the last at 23° from a, 82° apart.", "Up to 13 eV, the mean ε₂, smoothed by 0.1 eV, has peaks of 3.4 at 6.6 eV, 1.3 at 8.1 eV and 2.8 at 12.2 eV.", "The remaining notes are on the crystal's structure and ground state.", "Its volume ends 6% smaller than in the measured structure from which it began. The calculation leaves out thermal and zero-point expansion."]}, "run_times": {"this_property": ["HSE06 single point with band energies (50 atoms, 18 k-points, bands at 7 k-points): 23 s on 16 vCPUs (AMD EPYC).", "r²SCAN+rVV10 single point with independent-particle optics (50 atoms, 48 k-points, 12-point k-mesh for the optics, 182 bands, k·p interpolation between the k-points): 32 s on 16 vCPUs (AMD EPYC).", "r²SCAN+rVV10 single point with independent-particle optics (50 atoms, 48 k-points, 1 k-point for the optics, 73 empty bands): 44 s on 16 vCPUs (AMD EPYC).", "Together these used 26 vCPU-minutes."]}}